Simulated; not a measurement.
{"formula": "CuV2Se4", "space_group": "Pm", "property": "magnetic ground state among collinear orders", "method": {"name": "r²SCAN", "program": "dft", "known_error": "On metals of V to Ni other than oxides and halides in our tests, it told rightly whether a magnet has a net moment or is an antiferromagnet in 82 of 96, made strong magnets' net moments 14% too large on average, and gave moments to 13 of 22 that have no magnetic order. Its competing phases and elements may have used any of our builds. Put on one zero, their energies agreed within 0.13 meV per atom in nine of ten, but about one magnetic run in fifty ended in another state."}, "notes": ["The moments are spins alone, and a site's is that within a sphere whose radius is about 0.4 of its atom's shortest bond.", "A label such as V1 counts that element's sites, in the structure's order.", "The polarisation is averaged over about 0.1 eV.", "Moments that are too large can reverse the polarisation's sign, as they do in iron.", "In our tests r²SCAN made most magnetic metals' net moments too large, a few by over half. A weak moment can be several times too large, and even a large one may not be real.", "Without a U, r²SCAN can turn an insulating sulfide or selenide with moments into a metal, as r²SCAN did GaV₄S₈ in our tests, though most such metals had no gap in HSE06 either."], "caution": "Some of these results are doubtful; see the notes after them.", "structure": {"cell": {"a": 6.207, "b": 3.638, "c": 6.564, "beta": 107.48}, "sites": [["Cu", "1a", 0, 0, 0], ["V", "1a", 0.1895, 0, 0.4292], ["V", "1b", 0.6129, 0.5, 0.416], ["Se", "1a", 0.4081, 0, 0.1689], ["Se", "1a", 0.8851, 0, 0.6273], ["Se", "1b", 0.3989, 0.5, 0.6697], ["Se", "1b", 0.9069, 0.5, 0.1994]], "relaxed_in": "r²SCAN", "starting_structure": "a calculated one, made by putting other elements into a structure from the Materials Project or the Crystallography Open Database and relaxing it with the learned potential PET-OMat"}, "values": {"magnetic_order": "ferromagnetic", "kind_of_order_is_decided_in_this_method": true, "net_moment_μB_per_formula_unit": 3.1, "magnetisation_T": 0.26, "site_moments_μB": {"Cu": -0.12, "V1": 1.63, "V2": 1.66, "Se1": -0.13, "Se2": -0.11, "Se3": -0.15, "Se4": -0.11}, "spin_polarisation_at_fermi_level_percent": 73, "list_of_orders": [{"order": "parallel spins", "energy_meV_per_magnetic_atom": 0}, {"order": "spins opposed in none of the V1–V2 pairs at 3.22 Å, none at 3.99 Å and all at 6.48 Å", "energy_meV_per_magnetic_atom": 10.3}, {"order": "spins opposed in none of the V1–V2 pairs at 3.22 Å, all at 3.99 Å and all at 6.48 Å", "energy_meV_per_magnetic_atom": 38}, {"order": "spins opposed in none of the V1–V2 pairs at 3.22 Å, all at 3.99 Å and none at 6.48 Å", "energy_meV_per_magnetic_atom": 42}, {"order": "spins opposed in all of the V1–V2 pairs at 3.22 Å, none at 3.99 Å and all at 6.48 Å", "energy_meV_per_magnetic_atom": 156}]}, "ground_state": {"method": "r²SCAN", "program": "dft", "energy_above_hull_meV_per_atom": 50}, "notes_on_the_results": {"notes": ["By their coarse meshes of k-points, the list's energies can be several meV off.", "This is the lowest state found from 14 collinear starts. The list's distances and energies, per V, are from rougher runs with fewer k-points, on the structure relaxed from parallel spins. With the two compared states relaxed and with the full k-points, the best other state lies 10.0 meV per V higher. The list leaves out further states, from +52 up."]}}